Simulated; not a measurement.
{"material": "amorphous SiO₂/largely crystalline HfO₂ with an oxide layer of 75% Ba and 25% Cs", "family": "dipole layers between amorphous silica and largely crystalline hafnia", "design": {"dopant": "Ba", "codopant": "Cs", "share": 25}, "added_cations_1e14_per_cm2": {"Ba": 5.44, "Cs": 1.81}, "method": "Learned potentials made this structure. NEP89 quenched the two films, and PET-MAD relaxed them, and then, with every mass set to 25 u, melted the middle of the stack at 5000 K, held it at 3200 K for 4.5 ps, cooled it to 1400 K in 9 ps and then to 100 K, and relaxed it. r²SCAN at 500 eV (PAW, Γ point, dipole correction) then relaxed it for up to 12 steps, towards 0.12 eV/Å. Atoms tagged 0 stayed where the potentials put them, and those tagged 2 moved as one body. The undoped stacks' and crystalline oxides' values were calculated beforehand in the DFT code, with the same PAW files. A threshold shift is the vacuum step of a blank, which is the same stack with a layer of HfO₂, less this stack's.", "check_against_measurements": "This method missed its check: for six elements, differences between mean shifts were 0.32 V off, where 0.25 was allowed and predicting no change gives 0.44. That supports a large change's direction, and not its size. The other quantities are unchecked. No measured shift was compared for Ba. No measured shift was compared for Cs.", "limits": "There is no silicon channel, gate metal or fixed charge, and the layer was put at the interface by hand. The potentials have no explicit long-range electrostatics. PET-MAD's energies favour large dipoles more than r²SCAN's do, so it probably exaggerates differences between layers. The slab's free faces can set its gap. The melt's height is fixed by an assumed volume for each oxide, which the added thickness mostly repeats.", "note": "This is one small glass. Its step scatters from glass to glass by 0.6 to 1.2 V, depending on the layer, so only the mean of many is a prediction. A state's shares are as the DFT code divides it among the atoms, and another division would give other shares.", "zero_of_the_shifts": "The blank only adds HfO₂ to HfO₂, which should shift nothing, yet its vacuum step lies 0.26 ± 0.05 V from that of the stack with no layer, for an unknown cause. So the zero of these shifts is unsure by about that much, and those from the blank were mostly more negative than the measured ones.", "threshold_shift_of_all_cells_V": {"mean": -1.542, "standard_error": 0.089, "cells": 127, "mean_from_the_stack_with_no_layer": -1.273}, "r2SCAN": {"vacuum_step_hafnia_less_silica_eV": -0.42, "slab_gap_eV": 3.46, "highest_filled_state_shares": {"O": 0.91, "Si": 0.0, "Hf": 0.02, "Ba": 0.05, "Cs": 0.01}, "lowest_empty_state_shares": {"O": 0.39, "Si": 0.0, "Hf": 0.61, "Ba": 0.0, "Cs": 0.0}, "threshold_shift_V": -0.919, "largest_force_left_eV_per_angstrom": 0.613, "dopants": {"Ba": {"effective_coordination_number": 5.28, "oxygen_bond_angstrom": 2.647, "share_of_its_oxygens_on_Si": 0.36, "share_of_its_oxygens_on_Hf": 0.64}, "Cs": {"effective_coordination_number": 7.82, "oxygen_bond_angstrom": 3.233, "share_of_its_oxygens_on_Si": 0.62, "share_of_its_oxygens_on_Hf": 0.44}}, "Si_O_Si_bridges": 44, "oxygens_on_one_Si": 8, "O_O_bonds": 0}, "structure_from_the_learned_potentials": {"cell_angstrom": [10.5, 10.5, 30.0], "elements": "O Si O O O O Si O O O Si O O O Si O O Si O Si O Si O O O Si O Si Si O Si Si O O O O Si O O O O O Si O O O O O Si Si Si Si O O O O O O O O Si O O Si Si Si O O Si O Si O Hf O O O Hf Hf Hf O O O Hf Hf O O O Hf Hf O O Hf O O O O Hf O O Hf Hf Hf O O O O O O Hf O Hf O O O O O Hf O Hf Hf O Hf O Hf O O O O O O Hf O Hf O O O O O Hf Hf O O O O Ba Cs Ba O O Ba Cs Ba Ba O O O O Ba O", "tags": "101011110110010110111010100010111101110000100001001010100100000101101100222222211122122112121111122112221122211121212121212121212211221212111211111111111111111", "positions_angstrom": [[6.572, 2.361, 13.908], [9.276, 6.598, 8.801], [1.773, 10.072, 10.711], [2.996, 5.014, 5.084], [9.399, 2.198, 10.131], [9.168, 8.383, 11.631], [9.774, 4.537, 12.763], [10.325, 0.068, 12.499], [1.563, 6.036, 6.815], [8.745, 6.262, 10.261], [1.35, 9.932, 12.327], [9.256, 2.443, 7.368], [2.486, 1.594, 8.808], [6.261, 1.859, 16.551], [8.118, 1.306, 7.257], [8.119, 0.084, 10.98], [3.168, 2.772, 12.995], [5.619, 5.34, 8.355], [3.802, 1.26, 10.897], [2.878, 0.399, 9.853], [6.961, 6.886, 12.248], [3.418, 9.474, 7.338], [2.412, 0.309, 13.182], [8.483, 7.932, 8.282], [4.39, 1.204, 14.737], [4.455, 5.193, 5.787], [5.246, 6.572, 5.424], [1.819, 4.564, 6.151], [5.486, 2.363, 15.203], [4.248, 5.209, 7.444], [2.938, 1.562, 14.084], [0.246, 3.09, 10.212], [8.357, 3.722, 12.732], [10.48, 4.321, 11.248], [0.328, 7.123, 8.747], [3.997, 6.264, 12.042], [8.85, 9.837, 12.252], [0.12, 4.126, 14.021], [0.644, 3.569, 8.655], [4.739, 2.2, 7.501], [10.146, 8.079, 6.373], [4.772, 8.794, 6.762], [8.436, 6.931, 11.758], [6.522, 4.073, 7.836], [7.016, 1.912, 6.223], [3.622, 9.763, 8.94], [6.17, 6.789, 7.882], [6.885, 2.312, 11.117], [5.922, 2.996, 6.745], [5.887, 7.631, 6.509], [7.933, 1.476, 10.201], [8.675, 8.676, 6.857], [1.474, 8.451, 12.824], [8.685, 10.321, 6.906], [1.467, 2.353, 10.975], [0.257, 4.085, 6.048], [2.465, 3.141, 6.672], [9.51, 6.128, 12.717], [2.119, 8.528, 7.191], [7.323, 1.287, 8.672], [10.026, 3.853, 7.501], [3.101, 0.407, 6.605], [5.366, 3.873, 5.485], [4.71, 5.064, 11.313], [0.922, 7.451, 7.254], [6.862, 3.142, 12.517], [5.724, 4.266, 12.318], [9.201, 5.213, 7.902], [3.021, 2.622, 11.409], [5.482, 5.399, 9.925], [3.167, 1.871, 7.353], [7.318, 8.254, 6.019], [9.724, 2.436, 23.387], [8.369, 9.44, 24.847], [3.118, 5.936, 24.857], [8.369, 5.936, 24.849], [9.737, 5.935, 23.38], [7.067, 4.184, 24.486], [9.736, 9.437, 23.378], [8.958, 2.663, 17.34], [9.408, 0.741, 19.111], [8.663, 10.5, 16.182], [1.822, 7.686, 24.487], [7.074, 7.687, 24.478], [1.878, 5.818, 20.615], [8.31, 0.7, 22.897], [5.919, 2.438, 24.915], [0.508, 6.57, 19.293], [8.394, 7.751, 20.742], [3.06, 4.178, 22.906], [4.78, 3.768, 15.389], [1.814, 0.688, 24.494], [7.916, 7.345, 15.448], [4.2, 9.309, 21.181], [9.664, 4.568, 19.275], [4.707, 7.608, 19.202], [5.522, 9.552, 19.285], [0.666, 2.436, 24.916], [5.589, 4.184, 23.102], [10.319, 2.633, 18.934], [2.813, 4.091, 20.822], [4.484, 5.936, 23.384], [0.341, 4.184, 23.104], [5.929, 5.941, 24.907], [9.295, 7.561, 19.03], [9.075, 2.479, 21.117], [3.073, 7.688, 22.903], [5.588, 0.69, 23.102], [4.472, 2.438, 23.393], [1.349, 2.861, 20.52], [5.124, 2.359, 19.465], [4.353, 5.808, 21.238], [5.93, 9.435, 24.908], [1.334, 2.387, 17.891], [5.599, 7.688, 23.09], [5.44, 8.642, 14.933], [7.067, 0.689, 24.486], [7.06, 9.3, 20.596], [4.484, 9.438, 23.386], [7.814, 1.013, 17.561], [3.11, 2.439, 24.875], [3.298, 7.528, 20.742], [8.311, 4.177, 22.898], [8.313, 4.439, 20.753], [0.677, 5.94, 24.911], [4.248, 0.594, 18.972], [3.118, 9.439, 24.858], [4.285, 2.505, 21.213], [0.34, 0.691, 23.103], [3.059, 0.7, 22.908], [5.58, 5.625, 19.217], [0.933, 6.016, 17.54], [1.816, 4.183, 24.493], [8.361, 2.438, 24.866], [1.757, 8.196, 19.666], [0.351, 7.687, 23.094], [9.562, 6.059, 21.317], [8.324, 7.688, 22.893], [8.337, 0.531, 20.776], [7.228, 9.095, 15.461], [9.577, 9.477, 21.289], [0.676, 9.434, 24.91], [6.265, 5.682, 17.493], [7.126, 6.19, 20.436], [2.374, 4.102, 16.423], [2.756, 9.179, 16.162], [8.781, 5.501, 16.806], [6.617, 3.782, 19.79], [6.578, 9.622, 17.598], [9.874, 1.732, 14.779], [5.201, 9.233, 12.09], [1.583, 6.631, 11.314], [1.986, 0.311, 20.478], [4.022, 4.08, 19.054], [6.761, 1.079, 19.53], [1.855, 1.888, 15.171], [7.97, 9.881, 13.578], [5.73, 6.163, 14.497], [3.546, 4.0, 10.765]]}, "structure_after_r2SCAN": {"cell_angstrom": [10.5, 10.5, 30.0], "elements": "O Si O O O O Si O O O Si O O O Si O O Si O Si O Si O O O Si O Si Si O Si Si O O O O Si O O O O O Si O O O O O Si Si Si Si O O O O O O O O Si O O Si Si Si O O Si O Si O Hf O O O Hf Hf Hf O O O Hf Hf O O O Hf Hf O O Hf O O O O Hf O O Hf Hf Hf O O O O O O Hf O Hf O O O O O Hf O Hf Hf O Hf O Hf O O O O O O Hf O Hf O O O O O Hf Hf O O O O Ba Cs Ba O O Ba Cs Ba Ba O O O O Ba O", "tags": "101011110110010110111010100010111101110000100001001010100100000101101100222222211122122112121111122112221122211121212121212121212211221212111211111111111111111", "positions_angstrom": [[6.752, 2.57, 14.073], [9.276, 6.598, 8.801], [1.751, 10.042, 10.682], [2.996, 5.014, 5.084], [9.368, 2.312, 10.115], [9.283, 8.328, 11.629], [9.861, 4.532, 12.72], [10.392, 0.006, 12.56], [1.563, 6.036, 6.815], [8.786, 6.232, 10.259], [1.406, 9.867, 12.322], [9.256, 2.443, 7.368], [2.486, 1.594, 8.808], [5.89, 2.17, 16.683], [8.118, 1.306, 7.257], [8.412, -0.009, 10.73], [3.125, 2.731, 12.96], [5.619, 5.34, 8.355], [3.803, 1.23, 10.87], [2.855, 0.386, 9.847], [6.967, 6.889, 12.117], [3.418, 9.474, 7.338], [2.553, 0.216, 13.085], [8.483, 7.932, 8.282], [4.655, 1.213, 14.48], [4.455, 5.193, 5.787], [5.246, 6.572, 5.424], [1.819, 4.564, 6.151], [5.446, 2.52, 15.131], [4.248, 5.209, 7.444], [3.113, 1.444, 14.001], [0.256, 3.115, 10.203], [8.502, 3.652, 12.652], [10.578, 4.379, 11.213], [0.328, 7.123, 8.747], [4.015, 6.138, 12.064], [8.929, 9.819, 12.142], [0.28, 4.173, 13.945], [0.644, 3.569, 8.655], [4.739, 2.2, 7.501], [10.146, 8.079, 6.373], [4.772, 8.794, 6.762], [8.475, 6.918, 11.748], [6.522, 4.073, 7.836], [7.016, 1.912, 6.223], [3.622, 9.763, 8.94], [6.17, 6.789, 7.882], [6.968, 2.08, 11.27], [5.922, 2.996, 6.745], [5.887, 7.631, 6.509], [7.994, 1.437, 10.19], [8.675, 8.676, 6.857], [1.548, 8.38, 12.8], [8.685, 10.321, 6.906], [1.454, 2.326, 10.946], [0.257, 4.085, 6.048], [2.465, 3.141, 6.672], [9.485, 6.094, 12.755], [2.119, 8.528, 7.191], [7.323, 1.287, 8.672], [10.026, 3.853, 7.501], [3.101, 0.407, 6.605], [5.366, 3.873, 5.485], [4.751, 4.971, 11.305], [0.922, 7.451, 7.254], [6.987, 3.094, 12.557], [5.837, 4.178, 12.225], [9.201, 5.213, 7.902], [3.016, 2.583, 11.377], [5.469, 5.409, 9.916], [3.167, 1.871, 7.353], [7.318, 8.254, 6.019], [9.612, 2.6, 22.933], [8.257, 9.603, 24.393], [3.006, 6.099, 24.403], [8.257, 6.099, 24.394], [9.625, 6.098, 22.926], [6.955, 4.347, 24.032], [9.625, 9.601, 22.924], [8.624, 2.872, 17.007], [9.242, 0.905, 18.671], [8.398, 10.767, 15.782], [1.71, 7.849, 24.033], [6.962, 7.85, 24.024], [1.791, 5.982, 20.206], [8.198, 0.863, 22.443], [5.807, 2.602, 24.461], [0.414, 6.745, 18.901], [8.293, 7.911, 20.29], [2.949, 4.342, 22.452], [4.642, 3.87, 15.119], [1.702, 0.851, 24.04], [7.854, 7.56, 15.149], [4.091, 9.462, 20.736], [9.502, 4.766, 18.839], [4.577, 7.765, 18.749], [5.361, 9.726, 18.919], [0.554, 2.6, 24.462], [5.478, 4.347, 22.648], [10.11, 2.849, 18.517], [2.764, 4.241, 20.345], [4.372, 6.1, 22.93], [0.229, 4.347, 22.65], [5.817, 6.105, 24.453], [9.209, 7.736, 18.583], [8.974, 2.644, 20.675], [2.961, 7.852, 22.448], [5.476, 0.854, 22.648], [4.36, 2.601, 22.939], [1.29, 3.032, 19.874], [5.01, 2.519, 18.863], [4.264, 5.957, 20.778], [5.818, 9.598, 24.454], [0.847, 2.764, 17.113], [5.487, 7.851, 22.636], [5.295, 8.694, 14.626], [6.955, 0.852, 24.032], [6.955, 9.438, 20.17], [4.372, 9.601, 22.932], [7.638, 1.177, 17.265], [2.998, 2.602, 24.421], [3.19, 7.666, 20.3], [8.199, 4.341, 22.444], [8.159, 4.613, 20.32], [0.565, 6.103, 24.457], [4.072, 0.741, 18.542], [3.006, 9.603, 24.404], [4.173, 2.689, 20.707], [0.228, 0.854, 22.649], [2.947, 0.863, 22.454], [5.483, 5.781, 18.763], [0.896, 6.225, 17.154], [1.704, 4.347, 24.039], [8.249, 2.602, 24.412], [1.653, 8.373, 19.246], [0.239, 7.85, 22.64], [9.461, 6.228, 20.863], [8.212, 7.852, 22.439], [8.205, 0.676, 20.371], [7.061, 9.253, 15.152], [9.472, 9.642, 20.838], [0.564, 9.597, 24.456], [6.196, 5.836, 17.047], [7.02, 6.361, 19.976], [2.271, 4.351, 15.892], [2.762, 9.035, 16.016], [8.794, 5.689, 16.382], [6.49, 3.945, 19.352], [6.404, 9.792, 17.218], [10.189, 1.819, 14.96], [5.261, 9.149, 11.784], [1.66, 6.621, 11.245], [1.882, 0.471, 20.08], [3.905, 4.278, 18.55], [6.578, 1.211, 19.218], [2.158, 1.661, 15.217], [7.819, 9.933, 13.262], [5.686, 6.232, 14.354], [3.593, 3.926, 10.714]]}, "run_times": ["melt and quench of 2 cells with the learned potential PET-MAD, 64 runs (159 atoms): 1,975 to 6,452 s each on 4 vCPUs (AMD EPYC, Intel Xeon).", "r²SCAN relaxation, 127 runs (159 atoms): 155 to 1,009 s each on 16 vCPUs (AMD EPYC, Intel Xeon).", "HSE06 single point, 4 runs (159 atoms): 439 to 896 s each on 16 vCPUs (AMD EPYC, Intel Xeon).", "r²SCAN relaxation (159 atoms): 468 s on 16 vCPUs (AMD EPYC)."]}